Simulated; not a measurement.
{"formula": "Na3Ca2MoO6", "space_group": "C2/m", "property": "magnetic ground state among collinear orders", "method": {"name": "r²SCAN+U (U = 2.7 eV on Mo)", "program": "dft", "known_error": "On oxides and halides with a U in our tests, it told rightly whether a magnet has a net moment or is an antiferromagnet in 158 of 184, missed measured ordered moments by 0.3 μB on average, and gave an order to 10 of 11 that really have none. Its competing phases and elements may have used any of our builds. Put on one zero, their energies agreed within 0.13 meV per atom in nine of ten, but about one magnetic run in fifty ended in another state."}, "notes": ["The moments are spins alone, and a site's is that within a sphere whose radius is about 0.4 of its atom's shortest bond. That holds only a third to three quarters of a 4d or 5d ion's spin.", "A label such as O2 counts that element's sites, in the structure's order.", "The gap in r²SCAN+U may be too narrow, but a U on Mo or W can also open a gap in a crystal that is really a metal.", "A U can give moments to a compound with one d electron that really has none, as it does the metal SrVO₃, and VO₂, whose ions really pair."], "caution": "Some of these results are doubtful; see the notes after them.", "values": {"magnetic_order": "antiferromagnetic", "kind_of_order_is_decided_in_this_method": true, "net_moment_μB_per_formula_unit": 0.0, "site_moments_μB": {"Mo": [0.53, -0.53], "O2": [0.03, -0.03]}, "list_of_orders": [{"order": "the ground state's order (spins opposed in none of the Mo–Mo pairs at 5.70 Å, all at 5.72 Å and all at 6.59 Å)", "energy_meV_per_magnetic_atom": -1.3}, {"order": "spins opposed in 2/3 of the Mo–Mo pairs at 5.70 Å, none at 5.72 Å and all at 6.59 Å", "energy_meV_per_magnetic_atom": -0.9}, {"order": "spins opposed in 2/3 of the Mo–Mo pairs at 5.70 Å, all at 5.72 Å and all at 6.59 Å", "energy_meV_per_magnetic_atom": -0.4}, {"order": "parallel spins", "energy_meV_per_magnetic_atom": 0}]}, "structure": {"cell": {"a": 5.689, "b": 9.881, "c": 5.72, "beta": 109.45}, "sites": [["Na", "2a", 0, 0, 0], ["Na", "4g", 0, 0.3333, 0], ["Ca", "4h", 0, 0.1698, 0.5], ["Mo", "2d", 0, 0.5, 0.5], ["O", "4i", 0.2864, 0, 0.7], ["O", "8j", 0.2216, 0.3519, 0.7167]], "relaxed_in": "r²SCAN+U (U = 2.7 eV on Mo)", "starting_structure": "a calculated one from the Alexandria database"}, "ground_state": {"method": "r²SCAN+U", "program": "dft", "energy_above_hull_meV_per_atom": 2}, "notes_on_the_results": {"notes": ["By their coarse meshes of k-points, the list's energies can be several meV off.", "Spins are parallel out to 5.70 Å, and opposed in all of the Mo–Mo pairs at 5.72 Å and in all at 6.59 Å. The spins form alternating (001) layers, 5.4 Å apart.", "This is the lowest state found from seven collinear starts. The list's distances and energies, per Mo, are from rougher runs with fewer k-points, on the structure relaxed from parallel spins. With the full k-points, and relaxed only where that promised a gain, this state lies 1.3 meV per Mo below parallel spins. Relaxing this order promised next to no gain, so its structure is the one to which the parallel start relaxed. The list leaves out further states, from +0.4 up.", "The electrons with a U may settle in several states, and this is the lowest that a search found in this cell."]}}